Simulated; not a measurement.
{"formula": "Pd6Ag5Te", "space_group": "Immm", "property": "Bader charges", "method": {"name": "r²SCAN, with Bader's analysis of the density", "program": "our DFT code", "known_error": "In our tests on over 100 crystals, our DFT code's and VASP's mean charges of an element differed by 0.01 e in the median, and by about 0.3 e at most, in perchlorates, where our DFT code's match a calculation with all the electrons."}, "notes": ["A Bader charge is not an oxidation state: in a salt it's usually smaller, and in an alloy it also counts how the atoms share the space.", "Our own script averages the atoms' charges, and gives any maximum of the density on a bond between two like atoms of a non-metal or metalloid to those atoms.", "Electrons between the atoms, as in an electride, count as an atom's unless the density has a maximum there.", "The values leave out spin–orbit coupling."], "structure": {"cell": {"a": 4.324, "b": 7.184, "c": 12.756}, "sites": [["Pd", "4g", 0, 0.2735, 0], ["Pd", "8l", 0, 0.235, 0.3396], ["Ag", "2b", 0, 0.5, 0.5], ["Ag", "4i", 0, 0, 0.1591], ["Ag", "4j", 0.5, 0, 0.3113], ["Te", "2c", 0.5, 0.5, 0]], "relaxed_in": "r²SCAN", "starting_structure": "a calculated one from the Alexandria database"}, "values": {"mean_charges_e": {"Pd": -0.15, "Ag": 0.1, "Te": 0.4}, "mean_basin_volumes_Å3": {"Pd": 16.6, "Ag": 16.1, "Te": 18.0}}, "ground_state": {"method": "r²SCAN", "program": "our DFT code", "energy_above_hull_meV_per_atom": 0, "magnetic_order": "none"}, "run_times": {"this_property": ["Our DFT code, r²SCAN single point with Bader charges (12 atoms, 480 k-points): 18 s on 16 vCPUs (AMD EPYC)."]}}